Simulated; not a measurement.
{"material": "amorphous SiO₂/largely crystalline HfO₂ with an oxide layer of 50% Be and 50% Mg", "family": "dipole layers between amorphous silica and largely crystalline hafnia", "design": {"dopant": "Mg", "codopant": "Be", "share": 50}, "added_cations_1e14_per_cm2": {"Be": 3.63, "Mg": 3.63}, "method": "Learned potentials made this structure. NEP89 quenched the two films, and PET-MAD relaxed them, and then, with every mass set to 25 u, melted the middle of the stack at 5000 K, held it at 3200 K for 4.5 ps, cooled it to 1400 K in 9 ps and then to 100 K, and relaxed it. r²SCAN at 500 eV (PAW, Γ point, dipole correction) then relaxed it for up to 12 steps, towards 0.12 eV/Å. Atoms tagged 0 stayed where the potentials put them, and those tagged 2 moved as one body. The undoped stacks' and crystalline oxides' values were calculated beforehand in the DFT code, with the same PAW files. A threshold shift is the vacuum step of a blank, which is the same stack with a layer of HfO₂, less this stack's.", "check_against_measurements": "This method missed its check: for six elements, differences between mean shifts were 0.32 V off, where 0.25 was allowed and predicting no change gives 0.44. That supports a large change's direction, and not its size. The other quantities are unchecked. No measured shift was compared for Be.", "limits": "There is no silicon channel, gate metal or fixed charge, and the layer was put at the interface by hand. The potentials have no explicit long-range electrostatics. PET-MAD's energies favour large dipoles more than r²SCAN's do, so it probably exaggerates differences between layers. The slab's free faces can set its gap. The melt's height is fixed by an assumed volume for each oxide, which the added thickness mostly repeats.", "note": "This is one small glass. Its step scatters from glass to glass by 0.6 to 1.2 V, depending on the layer, so only the mean of many is a prediction. A state's shares are as the DFT code divides it among the atoms, and another division would give other shares.", "zero_of_the_shifts": "The blank only adds HfO₂ to HfO₂, which should shift nothing, yet its vacuum step lies 0.26 ± 0.05 V from that of the stack with no layer, for an unknown cause. So the zero of these shifts is unsure by about that much, and those from the blank were mostly more negative than the measured ones. This layer's mean shift is negative from the blank and positive from the stack with no layer, so the calculation doesn't show which way it moves a threshold.", "threshold_shift_of_all_cells_V": {"mean": -0.134, "standard_error": 0.073, "cells": 125, "mean_from_the_stack_with_no_layer": 0.137}, "r2SCAN": {"vacuum_step_hafnia_less_silica_eV": -2.729, "slab_gap_eV": 2.826, "highest_filled_state_shares": {"O": 0.94, "Si": 0.05, "Hf": 0.0, "Be": 0.0, "Mg": 0.01}, "lowest_empty_state_shares": {"O": 0.37, "Si": 0.0, "Hf": 0.63, "Be": 0.0, "Mg": 0.0}, "threshold_shift_V": 1.055, "largest_force_left_eV_per_angstrom": 0.097, "dopants": {"Be": {"effective_coordination_number": 3.59, "oxygen_bond_angstrom": 1.615, "share_of_its_oxygens_on_Si": 0.58, "share_of_its_oxygens_on_Hf": 0.58}, "Mg": {"effective_coordination_number": 3.97, "oxygen_bond_angstrom": 1.996, "share_of_its_oxygens_on_Si": 0.85, "share_of_its_oxygens_on_Hf": 0.23}}, "Si_O_Si_bridges": 39, "oxygens_on_one_Si": 18, "O_O_bonds": 0}, "structure_from_the_learned_potentials": {"cell_angstrom": [10.5, 10.5, 28.0], "elements": "O O O Si O O O Si Si Si O O O O Si O O O O O O O O O O Si Si O O O Si Si O Si O O Si O O O Si Si Si O Si O O Si O O O O O O O O Si O Si O O Si Si O Si O Si Si O Si O O O Hf O O Hf O O Hf O O O Hf O O Hf Hf Hf O O Hf Hf O O O Hf Hf O O O O O O O Hf O Hf Hf Hf O O O O O O O Hf O O Hf O O Hf O Hf O O O Hf Hf O Hf O O O O O O O O Hf Hf O Be Be Mg Be O Mg O O O O Mg O O Be Mg O", "tags": "1001110110101101100000101001101011100010000010100111001000101100001101112212211111121222211122112122221221111212122211112211211111112121122221211111111111111111", "positions_angstrom": [[10.471, 7.809, 12.864], [8.244, 7.063, 5.394], [1.873, 1.411, 7.213], [2.037, 3.606, 11.186], [7.942, 4.311, 12.268], [2.289, 6.436, 10.434], [1.326, 9.439, 7.482], [7.359, 5.597, 11.391], [10.22, 2.859, 9.795], [7.905, 9.722, 8.69], [10.089, 2.735, 14.288], [9.821, 8.393, 6.672], [8.262, 6.856, 11.829], [2.295, 2.231, 12.047], [4.308, 3.884, 6.602], [4.545, 0.387, 11.308], [4.843, 2.399, 12.901], [9.495, 9.501, 9.019], [7.973, 9.884, 5.479], [5.726, 4.216, 5.879], [7.394, 2.097, 5.746], [3.8, 10.243, 7.708], [9.061, 10.123, 12.325], [7.485, 3.846, 7.796], [7.337, 5.6, 9.73], [7.238, 3.66, 6.183], [0.405, 1.994, 6.963], [1.29, 3.347, 9.828], [5.676, 2.78, 10.407], [1.698, 5.361, 7.949], [2.161, 5.073, 13.612], [2.68, 9.256, 8.33], [3.543, 4.119, 10.698], [3.587, 9.563, 11.274], [9.92, 2.043, 11.092], [7.784, 0.582, 7.809], [1.443, 4.853, 6.419], [3.001, 4.612, 5.908], [7.034, 1.189, 11.929], [8.394, 4.509, 5.404], [8.338, 4.94, 8.654], [3.43, 1.327, 7.603], [1.965, 6.646, 8.888], [0.536, 7.417, 8.945], [7.461, 10.11, 11.768], [4.382, 4.26, 8.206], [9.395, 4.23, 9.632], [0.031, 8.687, 8.075], [7.431, 8.528, 7.651], [2.626, 9.625, 9.922], [2.911, 3.695, 14.152], [6.614, 9.228, 12.719], [0.649, 3.451, 6.326], [0.347, 5.81, 5.615], [7.254, 9.791, 10.154], [4.195, 2.248, 6.515], [9.213, 5.822, 5.93], [9.158, 5.789, 7.557], [5.535, 1.661, 11.612], [9.852, 1.128, 6.082], [8.76, 6.076, 14.301], [3.296, 2.324, 13.34], [8.248, 0.815, 6.255], [3.086, 7.684, 8.27], [8.273, 8.459, 6.236], [10.147, 2.132, 8.358], [5.38, 9.919, 17.306], [4.413, 3.305, 9.54], [3.798, 1.894, 9.075], [9.737, 9.138, 13.488], [2.447, 9.465, 12.472], [3.06, 6.278, 13.074], [9.22, 1.124, 20.33], [5.297, 9.961, 21.031], [4.532, 4.744, 16.443], [4.023, 2.818, 22.228], [5.496, 6.281, 20.718], [1.99, 9.671, 18.202], [9.624, 7.999, 20.009], [8.641, 4.254, 18.069], [8.699, 8.642, 14.58], [6.225, 6.919, 14.638], [0.394, 10.196, 14.059], [2.916, 7.844, 21.975], [6.951, 10.282, 17.301], [1.128, 4.494, 20.535], [5.39, 2.748, 20.688], [7.85, 1.081, 21.866], [0.459, 6.49, 20.518], [1.088, 5.566, 14.7], [7.606, 7.348, 16.639], [8.519, 0.96, 17.818], [2.676, 4.497, 21.838], [3.477, 9.798, 22.423], [9.018, 3.952, 20.062], [7.342, 7.177, 19.564], [0.058, 2.692, 20.795], [3.027, 1.228, 18.397], [6.096, 8.229, 21.52], [6.945, 6.069, 22.216], [3.883, 4.401, 20.192], [6.411, 4.467, 20.311], [2.956, 1.001, 14.181], [8.81, 9.602, 21.828], [1.222, 8.439, 21.065], [0.843, 6.011, 16.579], [6.912, 4.935, 17.238], [5.888, 3.277, 16.663], [5.703, 6.53, 16.466], [8.071, 7.703, 21.39], [4.9, 8.425, 16.82], [9.219, 2.751, 22.348], [1.651, 4.188, 17.103], [1.545, 2.827, 22.4], [1.647, 6.252, 22.279], [1.2, 0.835, 20.86], [4.407, 2.807, 18.206], [8.828, 7.744, 18.08], [4.474, 0.582, 16.558], [2.009, 6.486, 19.104], [10.308, 9.931, 20.267], [3.95, 7.871, 20.317], [2.734, 6.689, 16.806], [3.322, 4.762, 18.184], [6.234, 0.138, 22.606], [8.52, 4.099, 14.134], [4.736, 6.324, 18.543], [1.815, 2.414, 19.172], [7.007, 3.209, 15.054], [3.303, 7.954, 18.327], [0.768, 9.82, 16.458], [9.561, 9.786, 18.376], [7.982, 4.395, 21.713], [9.782, 0.809, 16.28], [6.514, 1.02, 20.302], [9.813, 5.986, 18.369], [2.401, 9.525, 15.396], [6.744, 2.834, 22.196], [9.375, 6.127, 21.726], [3.9, 1.022, 20.352], [4.101, 6.109, 22.237], [0.36, 2.702, 16.216], [2.776, 1.217, 21.999], [7.281, 2.556, 17.972], [9.218, 6.809, 12.975], [7.856, 7.333, 14.944], [10.17, 1.345, 12.793], [3.138, 0.45, 15.64], [1.324, 4.582, 12.265], [1.792, 7.556, 12.078], [9.627, 4.402, 16.274], [1.916, 1.288, 16.568], [5.827, 5.86, 11.802], [0.026, 7.942, 16.761], [4.028, 6.138, 11.26], [4.76, 9.815, 18.821], [4.33, 8.145, 11.409], [2.08, 10.064, 13.858], [5.777, 7.581, 12.794], [9.856, 2.566, 18.027]]}, "structure_after_r2SCAN": {"cell_angstrom": [10.5, 10.5, 28.0], "elements": "O O O Si O O O Si Si Si O O O O Si O O O O O O O O O O Si Si O O O Si Si O Si O O Si O O O Si Si Si O Si O O Si O O O O O O O O Si O Si O O Si Si O Si O Si Si O Si O O O Hf O O Hf O O Hf O O O Hf O O Hf Hf Hf O O Hf Hf O O O Hf Hf O O O O O O O Hf O Hf Hf Hf O O O O O O O Hf O O Hf O O Hf O Hf O O O Hf Hf O Hf O O O O O O O O Hf Hf O Be Be Mg Be O Mg O O O O Mg O O Be Mg O", "tags": "1001110110101101100000101001101011100010000010100111001000101100001101112212211111121222211122112122221221111212122211112211211111112121122221211111111111111111", "positions_angstrom": [[10.55, 7.883, 12.801], [8.244, 7.063, 5.394], [1.873, 1.411, 7.213], [2.07, 3.649, 11.129], [7.999, 4.389, 12.223], [2.325, 6.432, 10.422], [1.326, 9.439, 7.482], [7.407, 5.672, 11.346], [10.24, 2.887, 9.772], [7.905, 9.722, 8.69], [10.196, 2.833, 14.212], [9.821, 8.393, 6.672], [8.364, 6.916, 11.716], [2.328, 2.273, 11.994], [4.308, 3.884, 6.602], [4.602, 0.426, 11.272], [4.901, 2.462, 12.832], [9.495, 9.501, 9.019], [7.973, 9.884, 5.479], [5.726, 4.216, 5.879], [7.394, 2.097, 5.746], [3.8, 10.243, 7.708], [9.127, 10.18, 12.284], [7.485, 3.846, 7.796], [7.326, 5.622, 9.698], [7.238, 3.66, 6.183], [0.405, 1.994, 6.963], [1.306, 3.392, 9.786], [5.735, 2.788, 10.342], [1.698, 5.361, 7.949], [2.249, 5.124, 13.534], [2.68, 9.256, 8.33], [3.593, 4.127, 10.676], [3.643, 9.606, 11.226], [9.96, 2.091, 11.085], [7.784, 0.582, 7.809], [1.443, 4.853, 6.419], [3.001, 4.612, 5.908], [7.09, 1.226, 11.902], [8.394, 4.509, 5.404], [8.338, 4.94, 8.654], [3.43, 1.327, 7.603], [1.965, 6.646, 8.888], [0.536, 7.417, 8.945], [7.516, 10.146, 11.758], [4.382, 4.26, 8.206], [9.406, 4.253, 9.63], [0.031, 8.687, 8.075], [7.431, 8.528, 7.651], [2.629, 9.653, 9.92], [2.964, 3.737, 14.092], [6.681, 9.294, 12.753], [0.649, 3.451, 6.326], [0.347, 5.81, 5.615], [7.264, 9.797, 10.161], [4.195, 2.248, 6.515], [9.213, 5.822, 5.93], [9.158, 5.789, 7.557], [5.598, 1.695, 11.562], [9.852, 1.128, 6.082], [8.861, 6.178, 14.209], [3.353, 2.377, 13.26], [8.248, 0.815, 6.255], [3.086, 7.684, 8.27], [8.273, 8.459, 6.236], [10.147, 2.132, 8.358], [5.466, 10.032, 17.18], [4.441, 3.297, 9.515], [3.798, 1.894, 9.075], [9.823, 9.208, 13.43], [2.54, 9.491, 12.452], [3.163, 6.317, 13.006], [9.305, 1.26, 20.205], [5.381, 10.097, 20.906], [4.608, 4.874, 16.323], [4.107, 2.954, 22.103], [5.58, 6.418, 20.593], [2.061, 9.811, 18.129], [9.71, 8.142, 19.887], [8.716, 4.382, 17.953], [8.809, 8.743, 14.555], [6.33, 7.012, 14.556], [0.492, 10.265, 13.998], [3.001, 7.98, 21.849], [7.039, 10.378, 17.191], [1.213, 4.63, 20.41], [5.474, 2.884, 20.563], [7.935, 1.218, 21.741], [0.543, 6.627, 20.393], [1.175, 5.65, 14.606], [7.713, 7.412, 16.557], [8.593, 1.091, 17.688], [2.761, 4.633, 21.712], [3.562, 9.935, 22.298], [9.099, 4.086, 19.947], [7.426, 7.308, 19.45], [0.142, 2.829, 20.67], [3.104, 1.358, 18.286], [6.18, 8.366, 21.394], [7.029, 6.205, 22.09], [3.967, 4.538, 20.067], [6.495, 4.603, 20.186], [3.038, 1.053, 14.101], [8.895, 9.739, 21.703], [1.306, 8.575, 20.94], [0.897, 6.128, 16.459], [6.968, 5.041, 17.16], [5.959, 3.4, 16.553], [5.803, 6.638, 16.372], [8.156, 7.839, 21.264], [4.984, 8.541, 16.697], [9.303, 2.888, 22.222], [1.713, 4.327, 17.015], [1.63, 2.963, 22.275], [1.731, 6.389, 22.154], [1.285, 0.972, 20.734], [4.481, 2.939, 18.091], [8.931, 7.888, 17.962], [4.553, 0.696, 16.453], [2.126, 6.62, 19.036], [10.392, 10.068, 20.141], [4.034, 8.008, 20.191], [2.784, 6.794, 16.728], [3.398, 4.906, 18.059], [6.318, 0.275, 22.48], [8.628, 4.192, 14.054], [4.821, 6.467, 18.423], [1.886, 2.548, 19.047], [7.122, 3.305, 14.985], [3.382, 8.095, 18.206], [0.832, 9.95, 16.346], [9.646, 9.933, 18.252], [8.067, 4.531, 21.588], [9.86, 0.946, 16.164], [6.598, 1.156, 20.176], [9.899, 6.111, 18.266], [2.495, 9.606, 15.356], [6.828, 2.97, 22.071], [9.459, 6.264, 21.6], [3.984, 1.158, 20.227], [4.186, 6.246, 22.112], [0.455, 2.828, 16.131], [2.86, 1.354, 21.874], [7.355, 2.679, 17.864], [9.31, 6.874, 12.862], [7.958, 7.423, 14.857], [10.28, 1.402, 12.76], [3.216, 0.544, 15.565], [1.38, 4.63, 12.219], [1.87, 7.6, 12.02], [9.696, 4.526, 16.166], [1.997, 1.402, 16.46], [5.888, 5.941, 11.791], [0.128, 8.068, 16.684], [4.111, 6.178, 11.166], [4.854, 9.934, 18.701], [4.394, 8.192, 11.326], [2.187, 10.121, 13.808], [5.796, 7.662, 12.747], [9.926, 2.697, 17.918]]}, "run_times": ["melt and quench of 2 cells with the learned potential PET-MAD, 64 runs (160 atoms): 2,148 to 7,943 s each on 4 vCPUs (AMD EPYC, Intel Xeon).", "r²SCAN relaxation, 126 runs (160 atoms): 101 to 791 s each on 16 vCPUs (AMD EPYC, Intel Xeon).", "HSE06 single point, 4 runs (160 atoms): 426 to 880 s each on 16 vCPUs (AMD EPYC, Intel Xeon)."]}